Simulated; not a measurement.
{"formula": "Nb2S", "space_group": "C2/m", "property": "relaxed structure and formation energy", "method": {"name": "r²SCAN", "program": "dft", "known_error": "On compounds other than oxides and halides in our tests, it missed measured formation enthalpies by 0.06 eV per atom and volumes by 1.6% on average."}, "notes": ["A learned potential took the relaxation's first steps, and DFT finished it. No distortion of lower symmetry was looked for, except any that an order of spins or orbitals brings, so the crystal may be unstable against one.", "The hull is built from a list of measured and predicted phases of these elements, in the same method. Most of those were relaxed by a learned potential and then loosely by DFT, which in a few left the potential's cell as it was.", "In our tests the cohesive energies of 22 transition metals missed by 0.4 eV per atom on average, and a compound carries its elements' errors in proportion.", "The states at the Fermi level are averaged over about 0.1 eV.", "A label such as Nb1 counts that element's sites, in the structure's order.", "The formation energy is relative to bcc Nb and orthorhombic S₈."], "values": {"formation_energy_eV_per_atom": -0.782, "energy_above_hull_meV_per_atom": 16, "cohesive_energy_eV_per_atom": 6.05, "band_gap_eV": 0.0, "states_at_fermi_level_per_eV_per_atom": 0.55, "unenhanced_sommerfeld_coefficient_mJ_per_K2_per_mol_of_atoms": 1.31, "density_g_per_cm3": 6.83, "volume_Å3_per_atom": 17.66, "magnetic_order": "none", "dimensions_of_bonding": 3, "is_polar": false, "nearest_neighbours_Å": {"Nb–S": 2.5}, "neighbours": {"Nb1": "2 S at 2.50 Å (85° apart) and 11 Nb at 2.78 to 3.37 Å", "Nb2": "5 S (1 at 2.50, 2 at 2.54 and 2 at 2.60 Å) and 8 Nb at 2.91 to 3.37 Å", "Nb3": "2 S at 2.68 and 2.76 Å and 12 Nb at 2.78 to 3.39 Å", "Nb4": "3 S (2 at 2.60 and 1 at 2.77 Å) and 10 Nb (6 at 2.89 to 2.96 and 4 at 3.34 to 3.39 Å)", "S1": "6 Nb at 2.50 to 2.68 Å", "S2": "6 Nb at 2.50 to 2.77 Å"}, "lowest_mixture_of_other_formulas": [{"formula": "Nb14S5", "space_group": "Pnma", "share_of_atoms": 0.772, "formation_energy_eV_per_atom": -0.649, "structure_is_from": "the Materials Project"}, {"formula": "Nb3S4", "space_group": "P6_3/m", "share_of_atoms": 0.228, "formation_energy_eV_per_atom": -1.303, "structure_is_from": "the Materials Project"}], "energy_above_that_mixture_meV_per_atom": 16}, "structure": {"cell": {"a": 13.764, "b": 3.367, "c": 9.159, "beta": 93.18}, "sites": [["Nb", "4i", 0.081, 0, 0.3893], ["Nb", "4i", 0.2113, 0, 0.1193], ["Nb", "4i", 0.2593, 0, 0.6232], ["Nb", "4i", 0.4111, 0, 0.3442], ["S", "4i", 0.1504, 0, 0.8568], ["S", "4i", 0.4224, 0, 0.8121]], "relaxed_in": "r²SCAN", "before_relaxation": {"source": "a calculated one from the Alexandria database", "space_group": "C2/m", "cell": {"a": 13.832, "b": 3.38, "c": 9.205, "beta": 92.8}, "sites": [["Nb", "4i", 0.0806, 0, 0.3908], ["Nb", "4i", 0.2108, 0, 0.1202], ["Nb", "4i", 0.2593, 0, 0.6226], ["Nb", "4i", 0.4105, 0, 0.3425], ["S", "4i", 0.1505, 0, 0.8582], ["S", "4i", 0.4232, 0, 0.811]]}}, "notes_on_the_results": {"notes": ["Learned potentials relaxed some other structures of this formula and put them higher, and DFT didn't calculate them. The nearest is in space group Pbcm, and is estimated to lie about 75 meV per atom higher.", "The relaxed crystal is itself among the listed phases, one built by analogy.", "No lower state came from starting with parallel or opposed spins."]}, "run_times": {"relaxation_and_ground_state": ["The learned potential PET-MAD, first guess at the structure, which DFT may not use (12 atoms): 11 s on 4 vCPUs (Intel Xeon).", "r²SCAN single point, 2 runs (12 atoms): 10 s (144 k-points, light settings) and 35 s (60 k-points, spin-polarised) on 4 vCPUs (AMD EPYC).", "r²SCAN single point, 9 runs: from 5 s (12 atoms, 144 k-points, spin-polarised, light settings) to 50 s (24 atoms, 72 k-points, spin-polarised, light settings) on 16 vCPUs, summing to 4.0 min.", "r²SCAN relaxation (12 atoms, 180 k-points, 9 steps): 59 s on 16 vCPUs (AMD EPYC).", "r²SCAN single point with band energies (12 atoms, 240 k-points, bands at 264 k-points): 12 s on 16 vCPUs (AMD EPYC).", "Together these used 87 vCPU-minutes."]}}